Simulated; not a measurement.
{"material": "amorphous C₄₀Si₃₆N₂₄ at 2.122 g/cm³", "family": "covalent amorphous films", "design": {"base": "C", "second": "N", "second_percent": 24, "third": "Si", "third_percent": 36, "fourth": null, "fourth_percent": 0, "packing": 73}, "nominal_atomic_percent": {"C": 40.0, "N": 24.0, "Si": 36.0}, "method": "One cell of this glass, which learned potentials quenched from the melt and DFT then relaxed. One cell's values scatter about the glass's. Springs hindered gas molecules from forming while it was hot, and where there is Si they also hinder any O from bonding to C or H. The density is an input. So fast a quench leaves far more dangling bonds than a real film has, and the composition may really crystallise or unmix. VASP then calculated the cells in r²SCAN+rVV10 at one k-point, without spin. A cell counts as relaxed if no force is over 0.15 eV/Å. A learned potential proposes how the ions follow a strain or a field, and directions in which it slides are pinned. That can leave one cell's modulus a fifth too high. The moduli are Voigt's averages, an upper bound. Neighbours are counted within 0.4 Å of the sum of their covalent radii but not across four-membered rings, and their means are over the atoms other than hydrogen. The mean bond length averages each kind of bond's median, and leaves out bonds to hydrogen. The formation energy is from the elements' crystals and molecules, whose runs had their own cutoff and k-meshes, with no correction. The electrons' responses are plain r²SCAN's. The spectrum is of independent electrons on a finer mesh, with the empty bands raised by HSE06's shift. The index is at 633 nm, from ε∞ in a finite field, with that spectrum's dispersion. A defect's absorption can pull a cell's index below √ε∞.", "check_against_measurements": {"summary": "Against measurements on deposited films, at their measured densities, this method's mean error, and its root-mean-square error in a change, were: Young's modulus 15% high and 31% (9 cases, and 4 with no value); index 31% high and 76% (10 cases, and 7 with no value); dielectric constant κ 4% low and 23% (13 cases, and 1 with no value). Over amorphous materials of all sorts, they were 1% high and 2% for 50 bond lengths, and 1% high and 13% for 53 coordination numbers. The index did no better than predicting no change. No formation energy or thermal conductivity was compared.", "properties": {"Young's modulus": {"bar": "missed, with an error in a change of 31%, against a bar of 22% and 143% for predicting no change", "least_change_taken_as_resolved": "37%"}, "dielectric constant κ": {"bar": "missed, with an error in a change of 23%, against a bar of 15% and 40% for predicting no change", "least_change_taken_as_resolved": "27%"}, "mean bond length": {"bar": "missed, with an error in a change of 2.7% among films, against a bar of 2% and 22% for predicting no change", "least_change_taken_as_resolved": "4%"}, "mean coordination number": {"bar": "missed, with an error in a change of 13% (15% among films), against a bar of 10% and 69% for predicting no change", "least_change_taken_as_resolved": "17%"}}, "failed": {"refractive index": "an error in a change of 76%, against a bar of 3.5% and 18% for predicting no change"}}, "atoms_in_the_cell": {"C": 40, "N": 24, "Si": 36}, "density_g_per_cm3": 2.122, "youngs_modulus_gpa": 134.37, "mean_coordination": 3.2, "mean_bond_length_angstrom": 1.769, "formation_energy_ev_per_atom": 0.047, "pressure_gpa": -5.772, "bulk_modulus_gpa": 87.778, "shear_modulus_gpa": 53.97, "failures": [], "structure_from_the_learned_potential": {"cubic_cell_side_angstrom": 11.267, "positions_angstrom": {"C": [[4.042, 5.568, 2.708], [3.796, 5.536, 5.586], [8.714, 8.234, 3.058], [0.318, 9.196, 7.98], [0.345, 10.323, 10.422], [9.821, 5.606, 1.701], [3.962, 3.121, 7.082], [11.111, 8.178, 1.495], [3.393, 9.043, 6.055], [4.586, 5.97, 9.455], [3.509, 5.937, 10.289], [2.607, 5.953, 5.772], [3.75, 6.821, 2.801], [10.487, 3.039, 8.228], [5.012, 5.006, 5.29], [9.722, 4.556, 0.921], [8.968, 9.842, 8.9], [0.021, 0.796, 2.759], [2.06, 8.538, 9.474], [5.508, 9.271, 4.507], [7.358, 6.546, 9.621], [1.262, 6.219, 5.698], [10.169, 0.433, 6.791], [8.0, 2.24, 5.111], [6.599, 2.509, 11.219], [2.924, 8.369, 8.396], [2.498, 8.672, 7.022], [7.3, 5.379, 3.307], [0.841, 9.354, 9.269], [8.011, 4.248, 3.49], [3.329, 8.059, 2.866], [1.051, 8.361, 7.01], [0.953, 11.223, 2.237], [5.368, 2.451, 0.116], [6.703, 2.325, 5.859], [7.866, 7.195, 10.674], [6.758, 9.252, 4.551], [0.489, 7.274, 6.344], [9.615, 3.912, 7.95], [9.74, 3.512, 0.085]], "N": [[8.006, 9.055, 8.861], [9.351, 10.388, 1.089], [5.661, 10.921, 6.897], [5.675, 3.033, 3.159], [5.832, 8.049, 7.505], [2.691, 1.43, 10.623], [10.736, 3.707, 4.562], [2.717, 3.671, 1.106], [9.931, 6.218, 4.573], [3.74, 1.199, 2.124], [8.581, 6.665, 7.056], [4.116, 1.359, 5.027], [1.426, 3.768, 9.88], [8.298, 1.631, 2.043], [1.19, 1.976, 5.807], [1.078, 5.391, 2.904], [3.759, 3.024, 8.344], [6.71, 4.601, 7.705], [8.376, 7.855, 0.252], [1.396, 1.237, 8.502], [1.373, 6.134, 0.312], [9.408, 8.966, 5.955], [9.008, 10.973, 4.001], [2.852, 3.213, 3.892]], "Si": [[2.847, 10.997, 2.465], [5.188, 9.397, 6.473], [0.716, 9.688, 1.027], [11.107, 2.962, 10.147], [8.613, 9.362, 4.43], [9.035, 3.899, 5.008], [11.261, 2.032, 4.452], [9.878, 7.275, 6.006], [7.386, 2.543, 3.272], [9.365, 8.665, 1.466], [4.533, 7.464, 8.436], [5.722, 3.765, 6.487], [3.015, 8.962, 1.272], [0.173, 5.304, 4.395], [3.631, 9.308, 4.203], [2.458, 7.36, 10.885], [9.41, 0.305, 2.417], [2.278, 4.747, 11.042], [3.553, 2.16, 0.665], [1.008, 0.821, 10.212], [7.484, 7.608, 8.085], [10.059, 10.007, 7.274], [4.216, 2.161, 3.48], [5.518, 0.978, 5.981], [0.292, 6.405, 1.62], [8.438, 2.091, 0.309], [9.375, 0.922, 5.236], [0.244, 1.562, 7.269], [2.54, 4.442, 2.687], [8.847, 6.448, 3.166], [8.353, 4.926, 7.096], [2.823, 2.514, 5.542], [2.416, 2.455, 9.216], [6.25, 5.141, 9.268], [5.527, 4.809, 3.495], [9.601, 10.9, 10.673]]}}, "structure_relaxed_by_dft": {"cubic_cell_side_angstrom": 11.267, "positions_angstrom": {"C": [[4.03, 5.537, 2.715], [3.766, 5.552, 5.59], [8.629, 8.241, 3.086], [0.316, 9.175, 7.97], [0.356, 10.3, 10.434], [9.766, 5.611, 1.721], [3.968, 3.099, 7.07], [11.079, 8.159, 1.489], [3.416, 9.069, 6.018], [4.574, 5.973, 9.448], [3.49, 5.915, 10.253], [2.584, 5.967, 5.757], [3.754, 6.802, 2.8], [10.5, 3.013, 8.226], [5.009, 5.027, 5.304], [9.734, 4.588, 0.923], [8.958, 9.87, 8.937], [0.041, 0.831, 2.742], [2.046, 8.543, 9.46], [5.452, 9.366, 4.419], [7.353, 6.55, 9.644], [1.219, 6.25, 5.678], [10.211, 0.398, 6.776], [7.995, 2.207, 5.127], [6.638, 2.502, 0.002], [2.916, 8.373, 8.366], [2.512, 8.698, 6.997], [7.294, 5.365, 3.34], [0.848, 9.359, 9.264], [8.028, 4.229, 3.497], [3.365, 8.045, 2.833], [1.071, 8.412, 6.972], [0.966, 11.227, 2.206], [5.397, 2.474, 0.113], [6.702, 2.339, 5.864], [7.83, 7.226, 10.706], [6.689, 9.329, 4.603], [0.489, 7.312, 6.304], [9.639, 3.893, 7.945], [9.79, 3.483, 0.131]], "N": [[8.002, 9.057, 8.874], [9.331, 10.404, 1.117], [5.706, 10.922, 6.942], [5.681, 3.015, 3.14], [5.826, 8.041, 7.481], [2.699, 1.446, 10.623], [10.781, 3.701, 4.566], [2.722, 3.662, 1.114], [9.904, 6.215, 4.588], [3.76, 1.189, 2.106], [8.596, 6.646, 7.076], [4.141, 1.326, 5.021], [1.401, 3.768, 9.895], [8.311, 1.622, 2.081], [1.202, 1.94, 5.785], [1.062, 5.375, 2.897], [3.727, 3.049, 8.323], [6.727, 4.574, 7.722], [8.324, 7.906, 0.275], [1.402, 1.233, 8.504], [1.371, 6.132, 0.311], [9.357, 8.964, 5.975], [9.023, 10.958, 4.02], [2.871, 3.18, 3.896]], "Si": [[2.842, 10.998, 2.432], [5.203, 9.419, 6.461], [0.768, 9.621, 1.027], [11.091, 2.945, 10.171], [8.569, 9.368, 4.451], [9.077, 3.889, 4.964], [0.021, 2.017, 4.396], [9.868, 7.29, 6.01], [7.386, 2.532, 3.281], [9.35, 8.681, 1.522], [4.505, 7.478, 8.399], [5.73, 3.789, 6.467], [3.109, 8.961, 1.217], [0.168, 5.316, 4.393], [3.576, 9.318, 4.168], [2.415, 7.399, 10.892], [9.443, 0.305, 2.448], [2.251, 4.732, 11.07], [3.575, 2.169, 0.667], [1.061, 0.761, 10.184], [7.503, 7.63, 8.088], [10.018, 9.984, 7.312], [4.239, 2.137, 3.47], [5.516, 0.982, 6.032], [0.288, 6.413, 1.631], [8.476, 2.104, 0.37], [9.395, 0.916, 5.239], [0.278, 1.504, 7.23], [2.535, 4.43, 2.708], [8.788, 6.469, 3.208], [8.376, 4.914, 7.089], [2.834, 2.468, 5.519], [2.402, 2.473, 9.216], [6.25, 5.208, 9.223], [5.525, 4.789, 3.5], [9.623, 10.89, 10.685]]}}, "run_times": ["melt and quenches on learned NEPs in LAMMPS, and an anneal on PET-MAD-S 1.6, 6 runs (100 atoms): 2,132 to 2,225 s each on 4 vCPUs (Intel Xeon).", "r²SCAN+rVV10 relaxation in VASP, 6 runs (100 atoms): 353 to 634 s each on 16 vCPUs (AMD EPYC, Intel Xeon).", "r²SCAN response to a field in VASP, with no result, 2 runs: 62 to 67 s each on 16 vCPUs (AMD EPYC, Intel Xeon).", "r²SCAN+rVV10 elastic constants in VASP, 6 runs (100 atoms): 565 to 1,620 s each on 16 vCPUs (AMD EPYC, Intel Xeon).", "HSE06 levels in VASP, 4 runs (100 atoms): 88 to 743 s each on 16 vCPUs (AMD EPYC, Intel Xeon).", "r²SCAN optical spectrum in VASP, 4 runs (100 atoms): 388 to 779 s each on 16 vCPUs (AMD EPYC, Intel Xeon).", "r²SCAN response to a field in VASP, 2 runs (100 atoms): 1,414 to 2,354 s each on 16 vCPUs (AMD EPYC, Intel Xeon).", "r²SCAN response to a field in VASP (again, by damped steps, as the Born charges had missed their sum rule), 2 runs (100 atoms): 3,160 to 9,554 s each on 16 vCPUs (AMD EPYC, Intel Xeon).", "r²SCAN+rVV10 force constants in VASP, 2 runs (100 atoms): 374 to 510 s each on 16 vCPUs (AMD EPYC, Intel Xeon)."]}